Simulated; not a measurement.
{"formula": "Ta2VC3", "space_group": "C2/m", "property": "magnetic moments under pressure", "method": {"name": "r²SCAN, from cells of slightly less and more volume with the shape and atoms relaxed, at 0 K", "program": "dft", "known_error": "In our tests of r²SCAN on three strongly magnetic metals, the net moment's fall with pressure was within 12% of the measured one in two of them, but three times too small in YFe₂, and in 29 crystals whose d ln m/d ln V was 1 or more, another meta-GGA found no magnetic order in half, and typically differed by a factor of two in the rest."}, "notes": ["The values leave out spin–orbit coupling.", "The remaining notes are on the crystal's structure and ground state.", "r²SCAN can give a metal moments that are too large, or that the real one lacks, and can choose the wrong order."], "structure": {"cell": {"a": 5.376, "b": 9.331, "c": 5.347, "beta": 109.45}, "sites": [["Ta", "2a", 0, 0, 0], ["Ta", "2d", 0, 0.5, 0.5], ["Ta", "4g", 0, 0.3312, 0], ["V", "4h", 0, 0.1685, 0.5], ["C", "4i", 0.2454, 0, 0.745], ["C", "8j", 0.2492, 0.1681, 0.2542]], "relaxed_in": "r²SCAN", "starting_structure": "a calculated one from the Alexandria database"}, "values": {"log_moment_slope_with_log_volume": 5.39, "hydrostatic_bulk_modulus_GPa": 294}, "ground_state": {"method": "r²SCAN", "program": "dft", "energy_above_hull_meV_per_atom": 45, "magnetic_order": "antiferromagnetic"}, "notes_on_the_results": {"notes": ["With 2% less and more volume (steps of 0.02 in ln V), and the shape and atoms relaxed, in the same magnetic order, the pressure changes by +6.13 and −5.64 GPa, which is a bulk modulus of 294 GPa. Each 1% of volume changes a by 0.32%, b by 0.34% and c by 0.32%, and the angles too.", "The integral of the spin density's size, which is 0.21 μB per atom, changes by −11.38% when squeezed and by +10.19% when stretched, so d ln m/d ln V is 5.39."]}, "run_times": {"this_property": ["r²SCAN relaxation in a fixed cell, 9 runs (24 atoms, 360 k-points, spin-polarised): from 1.7 min (2 steps) to 4.0 min (5 steps) on 16 vCPUs (AMD EPYC), summing to 23 min."]}}